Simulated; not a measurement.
{"series": "H as an interstitial at the grain boundaries of Al3Sc (L12)", "what_changes": "the boundary", "about": "These values are gathered from the members' own records, and the series may have further members that aren't given here. A pair of members is compared in the methods that have both. The methods disagree on it if two put it in opposite orders, each by more than any stated margin, and it's otherwise too close to tell if one is within that margin. Signs are counted likewise. A percentage is null where the mean size is within the margin. Agreement between methods doesn't show that they're right.", "quantities": [{"quantity": "segregation energy, in eV: the guest's lowest form at the boundary less its lowest in the bulk, so negative where it's bound", "methods_and_checks": ["r²SCAN relaxations, from a learned potential's search, with the other methods as single points on those structures, scaled to their own lattices. They're at 0 K, with one guest in a small periodic cell. A guest is kept to its named sort of site, in the bulk too, though it may prefer another. In our tests on 6 cases in conducting compounds, twice the area moved the lowest segregation energy by 0.03 eV on average (3% of the mean size, and at most 0.05 eV), and the change in the work of separation by 0.02 eV on average (2% of the mean size, and at most 0.03 eV). Harder searches on other potentials found a form over 0.05 eV lower, in the bulk or at the boundary, in 1 of 20 random cases, and on the faces in 1 of 20. The wider cells were of NiAl, RuAl and TiN, the searches were in those, ZrN and TaN, and neither had a silicide or an antisite. An added guest in a conducting compound has many forms. Too few measurements could be compared to pass or fail our segregation energies in conducting compounds. Against the only one, a loosely measured free energy in NiAl, r²SCAN bound the guest too strongly, by 438% of the measured size."], "members": [{"member": "Σ11 (113)[1-10] symmetric tilt boundary", "r²SCAN": -0.81, "PBEsol": -0.67, "RPBE": -0.73}, {"member": "Σ5 (210)[001] symmetric tilt boundary", "r²SCAN": -0.47, "PBEsol": -0.46, "RPBE": -0.45}, {"member": "Σ3 (112)[1-10] symmetric tilt boundary", "r²SCAN": -0.74, "PBEsol": -0.69, "RPBE": -0.68}, {"member": "Σ5 (310)[001] symmetric tilt boundary", "r²SCAN": -0.74, "PBEsol": -0.71, "RPBE": -0.67}], "agreement": {"margin": 0.05, "all methods": {"on_each_member's_sign": {"agree": 4, "disagree": 0}, "on_each_pair's_order": {"agree": 3, "disagree": 0, "too_close_to_tell": 3}}, "PBEsol against r²SCAN": {"on_each_member's_sign": {"agree": 4, "disagree": 0}, "on_each_pair's_order": {"agree": 3, "disagree": 0, "too_close_to_tell": 3}, "mean_difference": 0.0575, "mean_absolute_difference_as_percent_of_the_mean_size": 8.3, "mean_absolute_difference_in_changes_between_members_as_percent_of_their_mean_size": 40.2}, "RPBE against r²SCAN": {"on_each_member's_sign": {"agree": 4, "disagree": 0}, "on_each_pair's_order": {"agree": 4, "disagree": 0, "too_close_to_tell": 2}, "mean_difference": 0.0575, "mean_absolute_difference_as_percent_of_the_mean_size": 8.3, "mean_absolute_difference_in_changes_between_members_as_percent_of_their_mean_size": 18.6}}}, {"quantity": "change in the ideal work of separation, in eV for each guest, when the boundary is parted into two free faces, with the guest in its lowest form on or just under either face", "methods_and_checks": ["r²SCAN relaxations, from a learned potential's search, with the other methods as single points on those structures, scaled to their own lattices. They're at 0 K, with one guest in a small periodic cell. A guest is kept to its named sort of site, in the bulk too, though it may prefer another. In our tests on 6 cases in conducting compounds, twice the area moved the lowest segregation energy by 0.03 eV on average (3% of the mean size, and at most 0.05 eV), and the change in the work of separation by 0.02 eV on average (2% of the mean size, and at most 0.03 eV). Harder searches on other potentials found a form over 0.05 eV lower, in the bulk or at the boundary, in 1 of 20 random cases, and on the faces in 1 of 20. The wider cells were of NiAl, RuAl and TiN, the searches were in those, ZrN and TaN, and neither had a silicide or an antisite. An added guest in a conducting compound has many forms. Too few measurements could be compared to pass or fail our changes to cohesion in conducting compounds. r²SCAN had the right sign for 0 of 2 guests that mechanical tests find to strengthen NiAl's boundaries, or for 2 of 2 with the guest left where the cut finds it. No other compound was checked."], "members": [{"member": "Σ11 (113)[1-10] symmetric tilt boundary", "r²SCAN": -0.39, "PBEsol": -0.37, "RPBE": -0.41}, {"member": "Σ5 (210)[001] symmetric tilt boundary", "r²SCAN": -0.66, "PBEsol": -0.56, "RPBE": -0.6}, {"member": "Σ3 (112)[1-10] symmetric tilt boundary", "note": "In r²SCAN, on the faces, the cell without the guest is magnetic, which may be an artefact. ", "r²SCAN": -0.76, "PBEsol": -0.66, "RPBE": -0.72}, {"member": "Σ5 (310)[001] symmetric tilt boundary", "r²SCAN": -0.46, "PBEsol": -0.31, "RPBE": -0.46}], "agreement": {"margin": 0.05, "all methods": {"on_each_member's_sign": {"agree": 4, "disagree": 0}, "on_each_pair's_order": {"agree": 5, "disagree": 1}}, "PBEsol against r²SCAN": {"on_each_member's_sign": {"agree": 4, "disagree": 0}, "on_each_pair's_order": {"agree": 5, "disagree": 1}, "mean_difference": 0.0925, "mean_absolute_difference_as_percent_of_the_mean_size": 16.3, "mean_absolute_difference_in_changes_between_members_as_percent_of_their_mean_size": 29.8}, "RPBE against r²SCAN": {"on_each_member's_sign": {"agree": 4, "disagree": 0}, "on_each_pair's_order": {"agree": 5, "disagree": 0, "too_close_to_tell": 1}, "mean_difference": 0.02, "mean_absolute_difference_as_percent_of_the_mean_size": 5.3, "mean_absolute_difference_in_changes_between_members_as_percent_of_their_mean_size": 21.4}}}]}